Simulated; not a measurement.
{"formula": "NbV5Mo2", "space_group": "I4/mmm", "property": "Bader charges", "method": {"name": "r²SCAN, with Bader's analysis of the density", "program": "our DFT code", "known_error": "In our tests on over 100 crystals, our DFT code's and VASP's mean charges of an element differed by 0.01 e in the median, and by about 0.3 e at most, in perchlorates, where our DFT code's match a calculation with all the electrons."}, "notes": ["Sites are numbered by element in the order of the structure's list, and are given only where an element's atoms differ by 0.05 e or more.", "A Bader charge is not an oxidation state: in a salt it's usually smaller, and in an alloy it also counts how the atoms share the space.", "Our own script averages the atoms' charges, and gives any maximum of the density on a bond between two like atoms of a non-metal or metalloid to those atoms.", "Electrons between the atoms, as in an electride, count as an atom's unless the density has a maximum there.", "The remaining notes are on the crystal's structure and ground state.", "r²SCAN can give a metal moments that are too large, or that the real one lacks, and can choose the wrong order."], "values": {"mean_charges_e": {"Nb": -0.05, "V": 0.37, "Mo": -0.9}, "charges_of_unlike_sites_e": {"V1": 0.27, "V2": 0.4}, "mean_basin_volumes_Å3": {"Nb": 16.7, "V": 12.2, "Mo": 19.1}}, "structure": {"cell": {"a": 6.143, "c": 6.138}, "sites": [["Nb", "2a", 0, 0, 0], ["V", "2b", 0, 0, 0.5], ["V", "8f", 0.25, 0.25, 0.25], ["Mo", "4c", 0, 0.5, 0]], "relaxed_in": "r²SCAN", "starting_structure": "a calculated one from the Alexandria database"}, "ground_state": {"method": "r²SCAN", "program": "our DFT code", "energy_above_hull_meV_per_atom": 63, "magnetic_order": "ferromagnetic"}, "run_times": {"this_property": ["Our DFT code, r²SCAN single point with Bader charges (8 atoms, 768 k-points, spin-polarised): 43 s on 4 vCPUs (AMD EPYC)."]}}